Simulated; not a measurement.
{"formula": "SrPt4Si4", "space_group": "I422", "property": "optical response and colour of a metal", "method": {"name": "r²SCAN", "program": "dft", "known_error": "In our tests on 21 metals, its reflectance near 633 nm missed the measured one by 4 percentage points in the median, but by 19 to 28 in copper, TiN and AuAl₂, and in an earlier test by 38 in VN."}, "notes": ["The spectrum is that of independent particles, without local fields or spin–orbit coupling. The free electrons' damping isn't calculated, but taken as 0.1 eV. The transitions between bands are smeared by 0.1 eV, and their lifetimes, which would smooth peaks and dips, are left out.", "A reflectance is a flat surface's at normal incidence, and the colour is that of its mirror reflection in daylight. They and ε are means over polarisations. The film is free-standing and has that mean ε, and the sunlight is AM1.5G. The sphere is far smaller than the wavelength, and a value for a range is a mean over photon energy.", "The lowest plasmon is taken as the first energy at which ε₁ rises through zero with an ε₂ under 2, or under 5 if that zero is sharp. The strongest peak of energy loss can lie far higher. Over 8 eV ε₁ often grazes zero, so the plasmon can be many eV wide, and another zero could have counted. Its energy hasn't been tested against measurement."], "values": {"unscreened_plasma_energy_of_free_electrons_eV": 2.55, "least_unscreened_plasma_energy_over_polarisations_eV": 2.49, "polarisation_of_plasmon_and_onset": "none, as they are those of the mean ε", "lowest_plasmon_eV": 17.62, "interband_onset_eV": null, "reflectance_percent": {"450 nm": 50, "550 nm": 42, "633 nm": 37, "650 nm": 37}, "permittivity_at_633_nm": {"ε1": 12, "ε2": 9.5}, "interband_ε2": {"0.5 eV": 32, "0.75 eV": 14, "1 eV": 9.5, "1.25 eV": 11, "1.5 eV": 10, "2 eV": 9.4, "3 eV": 19, "5 eV": 8.2}, "colour_CIELAB": {"L*": 70, "a*": 0, "b*": -9, "C*": 9}, "sunlight_absorbed_by_an_opaque_piece_percent": 58, "daylight_through_a_10_nm_film_percent": 32, "width_of_hyperbolic_range_eV": 0.0, "absorption_of_a_small_sphere_in_water_um2_per_um3": {"400 to 700 nm": 8.1, "700 to 1350 nm": 5.5}, "mean_interband_ε2_from_800_to_2500_nm": 13}, "structure": {"cell": {"a": 8.38, "c": 4.651}, "sites": [["Sr", "2a", 0, 0, 0], ["Pt", "8j", 0.1744, 0.6744, 0.25], ["Si", "8j", 0.385, 0.885, 0.25]], "relaxed_in": "r²SCAN", "starting_structure": "a calculated one from the Open Quantum Materials Database"}, "ground_state": {"method": "r²SCAN", "program": "dft", "energy_above_hull_meV_per_atom": 0, "magnetic_order": "none"}, "notes_on_the_results": {"notes": ["The free electrons' plasma energy is 2.55 eV (2.6 across c and 2.5 along c). The mean ε₁ first rises through zero at 0.81 eV, but with an ε₂ of 13 that is too damped to count as a plasmon. The lowest zero that is sharp, or has little loss, is the plasmon at 17.62 eV.", "Up to 8 eV, the mean ε₂ of the transitions between bands has local peaks of 21 at 2.8 eV and 7.3 at 6.2 eV. It is already over 1 at 0.3 eV, the lowest energy that is looked at, so no onset is given. A clear window, in which it stays under 1 just above the plasmon, is looked for only where the plasmon lies under 5 eV.", "At 633 nm, depending on the polarisation, it reflects 35% across c and 43% along c, a contrast of 9 points by the unrounded values.", "Between 0.5 and 5 eV, a small sphere of it in water absorbs with its most prominent peak at 0.88 eV, where its cross-section for each volume is 6.2 μm² per μm³ and ε is −1.8 + 11i for the polarisation that absorbs most. By 5 eV that cross-section has risen further, to 60. The sphere's plasmon needs ε₁ near −3.5 and a small ε₂.", "From 6.27 eV to 8 eV, the highest that is looked at, ε₁ is negative for one polarisation and positive for another, and that is the widest of several such stretches. But to count as hyperbolic it has to be larger in size than ε₂ in both, and no such range is 0.05 eV wide. Within that stretch it comes nearest at 6.52 eV, where ε is 1.2 + 6.0i across c and −1.9 + 9.1i along c.", "The remaining notes are on the crystal's structure and ground state.", "The crystal's relaxation began in space group I4 with 9 atoms in the primitive cell, and ended within 0.03 Å of the higher symmetry of space group I422."]}, "run_times": {"this_property": ["r²SCAN single point with independent-particle optics (9 atoms, 360 k-points, 124 bands, k·p interpolation between the k-points): 1.7 min on 4 vCPUs (AMD EPYC)."]}}